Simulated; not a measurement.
{"material": "Ti₂Ga₃ on CdSe(10-10)", "family": "metallic compounds on III–V and II–VI semiconductors", "design": {"semiconductor": "CdSe", "face": "(10-10)", "contact": "Ti2Ga3"}, "name": "Ti₂Ga₃ on CdSe(10-10)", "semiconductor": "CdSe", "semiconductor_face": "(10-10)", "contact": "Ti2Ga3", "contact_structure": "relaxed from COD 1522704", "contact_space_group": "P4/m", "spin": "none, so any magnetic order is left out", "terminating_element": null, "segregated_element": null, "method": "Periodic cells of alternating semiconductor and contact, each with two interfaces and its own orientation of the contact, which takes the strain. The learned potential PET-MAD chose each cell's endings and arrangement. Our DFT code then relaxed all but the semiconductor's middle in r²SCAN (PAW, 480 eV). A barrier joins r²SCAN's Fermi level to the bulk's HSE06 band edges through the electrostatic potential in that middle, with spin–orbit coupling in the valence edge. It and the interface energy are means of the cell's two interfaces. The interface energy is against the bulk semiconductor and the strained contact, whose strain energy is the learned potential's, at the chemical potentials given, which are in the middle of any range that is left free, and against the pure element for any added atoms. That with no reservoir has each cell at the potentials that favour it least, of those that the two crystals allow. A relaxation has settled once its forces are under 0.12 eV/Å and the next step promises under 0.03 eV, or once they are under 0.35 eV/Å and two steps have gained under 0.03 eV.", "check_against_measurements": {"summary": "This method failed its comparison with measurements on such contacts. Against 47 published barriers of cleanly laid contacts on III–V crystals, nearly all pure metals and two on an antimony-covered face, it was 0.30 eV off (root mean square), and 0.19 eV too low on average. The difference between two contacts on one crystal was 0.22 eV off, which is worse than the 0.17 eV of predicting none, though the difference between two semiconductors under one metal did beat that. These compounds, the ordered alloys and interface energies are unchecked. So these values are this method's, and aren't known to be a real contact's.", "properties": {}}, "notes": ["with one cell, the barrier is that of the arrangement found, and another search could give a different one", "every interface is clean and at 0 K; the search lets the outer 3 to 4 Å of each crystal mix, which for a reactive metal can take up most or all of the contact, as that may be only 11 Å thick", "the search is short and can miss the lowest arrangement, and the barriers have no image lowering or band bending", "the k-mesh is shifted to leave out the zone's centre, so states at a band's very edge aren't sampled; a negative barrier means that the Fermi level lies in the band, and its size is rough", "VASP supplied the band edges' small steps from the k-mesh to the true extrema, and the spin–orbit shift", "the comparison with measurements above has no II–VI crystal; in a separate one, electron barriers on ZnS, ZnTe and CdTe were nearly 0.4 eV too low"], "caution": "Some of these results are doubtful; see the notes after them.", "electron_barrier_eV": -0.18, "hole_barrier_eV": 1.6, "hse06_band_gap_eV": 1.41, "interface_energy_J_per_m2": 0.68, "interface_energy_with_no_reservoir_J_per_m2": 1.17, "values_are": "means over the cells", "cells_without_a_result": 0, "barrier_standard_error_eV": 0.14, "barrier_standard_error_is": "from the 0.14 eV by which such a contact's cells usually scatter", "chemical_potentials_against_the_elements_eV": {"Cd": -0.76, "Se": -0.76, "Ti": -0.64, "Ga": -0.43}, "cells": [{"contact_face": "(101)", "contact_strains_percent": [4.5, -4.2], "area_angstrom2": 92.4, "formula": "Cd34Ga50Se40Ti35", "electron_barrier_eV": -0.18, "hole_barrier_eV": 1.6, "interface_energy_J_per_m2": 0.68, "rough_electron_barriers_at_the_semiconductors_upper_and_lower_faces_from_the_field_in_its_middle_eV": [-0.06, -0.3], "k_mesh": [4, 2, 1], "largest_force_eV_per_angstrom": 0.058, "relaxation_settled": true, "thickest_mixed_layer_angstrom": 1.3, "contact_atoms": 85, "contact_atoms_over_3.6_angstrom_from_the_semiconductors": 55, "structure_from_the_learned_potential": {"lattice_angstrom": [[0.0, 7.089, 0.0], [-13.038, 0.0, 0.0], [-1.336, 0.748, 37.414]], "species": ["Ti", "Ti", "Ga", "Ga", "Ga", "Ga", "Ga", "Ga", "Ga", "Ga", "Ti", "Ti", "Ti", "Ti", "Ga", "Ga", "Ga", "Ga", "Ti", "Ti", "Se", "Se", "Se", "Se", "Cd", "Cd", "Se", "Cd", "Se", "Cd", "Se", "Cd", "Cd", "Se", "Cd", "Se", "Cd", "Se", "Cd", "Se", "Cd", "Se", "Cd", "Se", "Cd", "Se", "Cd", "Se", "Cd", "Se", "Cd", "Se", "Cd", "Se", "Cd", "Se", "Cd", "Se", "Cd", "Se", "Cd", "Se", "Cd", "Se", "Cd", "Se", "Cd", "Se", "Cd", "Se", "Cd", "Se", "Cd", "Se", "Cd", "Se", "Cd", "Se", "Cd", "Se", "Se", "Se", "Cd", "Cd", "Cd", "Se", "Cd", "Se", "Cd", "Ti", "Se", "Se", "Se", "Se", "Se", "Ti", "Ga", "Ti", "Ga", "Ti", "Ti", "Ga", "Ga", "Ga", "Ga", "Ga", "Ga", "Ga", "Ti", "Ti", "Ga", "Ga", "Ti", "Ti", "Ga", "Ga", "Ga", "Ti", "Ti", "Ti", "Ti", "Ga", "Ga", "Ga", "Ga", "Ga", "Ga", "Ga", "Ga", "Ti", "Ti", "Ti", "Ti", "Ga", "Ga", "Ga", "Ga", "Ti", "Ti", "Ti", "Ti", "Ga", "Ga", "Ga", "Ga", "Ga", "Ga", "Ga", "Ga", "Ti", "Ti", "Ti", "Ti", "Ga", "Ga", "Ga", "Ga", "Ti", "Ti"], "cartesian_positions_angstrom": [[-12.58, 2.02, -14.319], [-6.024, 2.031, -14.301], [-9.385, 5.54, -14.297], [-2.856, 5.487, -14.235], [-6.851, 4.589, -13.681], [-3.59, 1.116, -13.716], [-10.154, 1.139, -13.673], [-0.365, 4.573, -13.651], [-10.731, 3.689, -12.997], [-4.21, 3.688, -12.852], [-7.723, 0.099, -12.955], [-1.226, 0.062, -12.88], [-11.379, 6.234, -12.532], [-4.818, 6.236, -12.497], [-1.653, 2.648, -12.325], [-8.092, 2.645, -12.242], [-12.408, 1.688, -11.581], [-5.62, 1.658, -11.666], [-8.728, 5.106, -11.625], [-2.117, 5.027, -11.305], [-3.136, 0.195, -10.886], [-9.73, 0.192, -10.89], [-6.594, 6.236, -10.699], [-13.015, 6.325, -10.601], [-11.443, 3.732, -10.338], [-6.497, 3.384, -9.976], [-2.188, 4.266, -8.569], [-10.924, 0.035, -8.217], [-6.481, 4.404, -7.633], [-2.193, 6.873, -8.108], [-10.87, 4.472, -7.948], [-6.495, 7.059, -8.115], [-8.754, 3.402, -6.779], [-8.712, 0.809, -6.956], [-4.115, 3.506, -6.876], [-4.31, 0.848, -6.938], [-13.178, 3.578, -6.922], [-13.102, 0.892, -6.957], [-4.346, 7.088, -4.391], [-4.346, 4.424, -4.391], [-13.038, 7.088, -4.391], [-13.038, 4.424, -4.391], [-8.692, 7.088, -4.391], [-8.692, 4.424, -4.391], [-6.519, 3.544, -3.136], [-6.519, 0.879, -3.136], [-2.173, 3.544, -3.136], [-2.173, 0.879, -3.136], [-10.865, 3.544, -3.136], [-10.865, 0.879, -3.136], [-2.173, 7.088, -0.627], [-2.173, 4.424, -0.627], [-10.865, 7.088, -0.627], [-10.865, 4.424, -0.627], [-6.519, 7.088, -0.627], [-6.519, 4.424, -0.627], [-4.346, 3.544, 0.627], [-4.346, 0.879, 0.627], [-13.038, 3.544, 0.627], [-13.038, 0.879, 0.627], [-8.692, 3.544, 0.627], [-8.692, 0.879, 0.627], [-13.038, 7.088, 3.136], [-13.038, 4.424, 3.136], [-8.692, 7.088, 3.136], [-8.692, 4.424, 3.136], [-4.346, 7.088, 3.136], [-4.346, 4.424, 3.136], [-2.173, 3.544, 4.391], [-2.173, 0.879, 4.391], [-10.865, 3.544, 4.391], [-10.865, 0.879, 4.391], [-6.519, 3.544, 4.391], [-6.519, 0.879, 4.391], [-10.907, 7.049, 6.846], [-10.921, 4.418, 6.903], [-6.507, 7.091, 6.837], [-6.496, 4.452, 6.888], [-2.224, 7.01, 6.907], [-2.187, 4.326, 7.007], [-8.703, 1.066, 7.893], [-13.047, 0.802, 8.126], [-13.005, 3.458, 8.273], [-8.71, 3.71, 8.172], [-4.401, 3.556, 8.262], [-4.412, 0.848, 8.301], [-7.724, 0.356, 10.162], [-2.412, 5.789, 10.466], [-12.638, 6.767, 10.489], [-4.597, 6.674, 10.54], [-8.658, 4.963, 10.516], [-5.408, 4.329, 10.74], [-12.321, 4.141, 10.83], [-2.463, 2.354, 11.791], [-9.238, 2.168, 11.89], [-10.282, 4.51, 12.383], [-6.482, 0.944, 12.37], [-3.488, 4.56, 12.507], [-0.222, 1.092, 12.53], [-7.24, 3.777, 12.574], [-0.627, 3.72, 12.997], [-10.706, 7.059, 13.074], [-4.173, 0.018, 13.134], [-8.111, 6.216, 13.694], [-1.564, 6.225, 13.772], [-4.94, 2.72, 13.734], [-11.407, 2.665, 13.871], [-5.623, 5.313, 14.307], [-2.422, 1.724, 14.367], [-8.908, 1.692, 14.371], [-12.091, 5.333, 14.415], [-9.302, 4.246, 14.981], [-6.201, 0.812, 15.018], [-12.716, 0.81, 15.091], [-2.758, 4.237, 15.079], [-6.958, 3.247, 15.631], [-0.429, 3.234, 15.749], [-10.097, 6.633, 15.809], [-3.619, 6.626, 15.764], [-7.342, 5.759, 16.461], [-0.814, 5.757, 16.499], [-10.714, 2.131, 16.473], [-4.209, 2.14, 16.435], [-8.144, 1.225, 17.063], [-1.655, 1.22, 17.081], [-11.395, 4.756, 17.081], [-4.903, 4.748, 17.032], [-5.54, 0.284, 17.689], [-12.056, 0.285, 17.718], [-8.953, 3.772, 17.71], [-2.458, 3.771, 17.742], [-6.185, 2.868, 18.298], [-12.697, 2.87, 18.332], [-9.352, 6.307, 18.395], [-2.859, 6.31, 18.388], [-6.944, 5.267, 19.104], [-0.438, 5.268, 19.116], [-10.115, 1.623, 19.174], [-3.619, 1.625, 19.18], [-7.341, 0.722, 19.748], [-0.832, 0.719, 19.755], [-10.751, 4.2, 19.81], [-4.262, 4.207, 19.786], [-8.145, 3.277, 20.424], [-1.631, 3.267, 20.423], [-11.428, 6.829, 20.423], [-4.91, 6.822, 20.423], [-5.592, 2.354, 21.031], [-12.1, 2.361, 21.042], [-8.99, 5.827, 21.035], [-2.481, 5.815, 21.038], [-6.177, 4.963, 21.731], [-12.714, 4.962, 21.715], [-9.365, 1.279, 21.752], [-2.854, 1.252, 21.76], [-7.032, 0.257, 22.42], [-0.528, 0.248, 22.412], [-10.105, 3.693, 22.516], [-3.603, 3.67, 22.436]]}, "structure_relaxed_in_r2scan": {"lattice_angstrom": [[0.0, 7.089, 0.0], [-13.038, 0.0, 0.0], [-1.352, 0.71, 37.391]], "species": ["Ti", "Ti", "Ga", "Ga", "Ga", "Ga", "Ga", "Ga", "Ga", "Ga", "Ti", "Ti", "Ti", "Ti", "Ga", "Ga", "Ga", "Ga", "Ti", "Ti", "Se", "Se", "Se", "Se", "Cd", "Cd", "Se", "Cd", "Se", "Cd", "Se", "Cd", "Cd", "Se", "Cd", "Se", "Cd", "Se", "Cd", "Se", "Cd", "Se", "Cd", "Se", "Cd", "Se", "Cd", "Se", "Cd", "Se", "Cd", "Se", "Cd", "Se", "Cd", "Se", "Cd", "Se", "Cd", "Se", "Cd", "Se", "Cd", "Se", "Cd", "Se", "Cd", "Se", "Cd", "Se", "Cd", "Se", "Cd", "Se", "Cd", "Se", "Cd", "Se", "Cd", "Se", "Se", "Se", "Cd", "Cd", "Cd", "Se", "Cd", "Se", "Cd", "Ti", "Se", "Se", "Se", "Se", "Se", "Ti", "Ga", "Ti", "Ga", "Ti", "Ti", "Ga", "Ga", "Ga", "Ga", "Ga", "Ga", "Ga", "Ti", "Ti", "Ga", "Ga", "Ti", "Ti", "Ga", "Ga", "Ga", "Ti", "Ti", "Ti", "Ti", "Ga", "Ga", "Ga", "Ga", "Ga", "Ga", "Ga", "Ga", "Ti", "Ti", "Ti", "Ti", "Ga", "Ga", "Ga", "Ga", "Ti", "Ti", "Ti", "Ti", "Ga", "Ga", "Ga", "Ga", "Ga", "Ga", "Ga", "Ga", "Ti", "Ti", "Ti", "Ti", "Ga", "Ga", "Ga", "Ga", "Ti", "Ti"], "cartesian_positions_angstrom": [[-12.58, 2.051, -14.322], [-6.015, 2.066, -14.284], [-9.374, 5.559, -14.279], [-2.836, 5.492, -14.215], [-6.836, 4.598, -13.684], [-3.588, 1.105, -13.746], [-10.158, 1.145, -13.663], [-0.369, 4.577, -13.647], [-10.732, 3.705, -13.005], [-4.178, 3.692, -12.839], [-7.708, 0.094, -12.948], [-1.236, 0.059, -12.865], [-11.376, 6.265, -12.517], [-4.803, 6.246, -12.496], [-1.678, 2.672, -12.351], [-8.056, 2.661, -12.23], [-12.526, 1.735, -11.488], [-5.562, 1.704, -11.628], [-8.709, 5.086, -11.609], [-2.112, 4.999, -11.24], [-3.14, 0.204, -10.862], [-9.707, 0.186, -10.861], [-6.576, 6.164, -10.7], [-13.025, 6.312, -10.583], [-11.261, 3.665, -10.365], [-6.604, 3.326, -9.943], [-2.187, 4.264, -8.512], [-10.926, 0.046, -8.284], [-6.495, 4.433, -7.616], [-2.189, 6.894, -8.155], [-10.872, 4.475, -7.94], [-6.494, 7.099, -8.158], [-8.757, 3.404, -6.791], [-8.721, 0.805, -6.949], [-4.152, 3.494, -6.888], [-4.3, 0.839, -6.925], [-13.164, 3.561, -6.934], [-13.097, 0.878, -6.954], [-4.346, 7.088, -4.391], [-4.346, 4.424, -4.391], [-13.038, 7.088, -4.391], [-13.038, 4.424, -4.391], [-8.692, 7.088, -4.391], [-8.692, 4.424, -4.391], [-6.519, 3.544, -3.136], [-6.519, 0.879, -3.136], [-2.173, 3.544, -3.136], [-2.173, 0.879, -3.136], [-10.865, 3.544, -3.136], [-10.865, 0.879, -3.136], [-2.173, 7.088, -0.627], [-2.173, 4.424, -0.627], [-10.865, 7.088, -0.627], [-10.865, 4.424, -0.627], [-6.519, 7.088, -0.627], [-6.519, 4.424, -0.627], [-4.346, 3.544, 0.627], [-4.346, 0.879, 0.627], [-13.038, 3.544, 0.627], [-13.038, 0.879, 0.627], [-8.692, 3.544, 0.627], [-8.692, 0.879, 0.627], [-13.038, 7.088, 3.136], [-13.038, 4.424, 3.136], [-8.692, 7.088, 3.136], [-8.692, 4.424, 3.136], [-4.346, 7.088, 3.136], [-4.346, 4.424, 3.136], [-2.173, 3.544, 4.391], [-2.173, 0.879, 4.391], [-10.865, 3.544, 4.391], [-10.865, 0.879, 4.391], [-6.519, 3.544, 4.391], [-6.519, 0.879, 4.391], [-10.909, 7.06, 6.869], [-10.926, 4.427, 6.894], [-6.492, 7.109, 6.863], [-6.49, 4.455, 6.879], [-2.297, 7.02, 6.927], [-2.188, 4.328, 6.968], [-8.71, 1.072, 7.892], [-13.087, 0.842, 8.048], [-13.016, 3.488, 8.29], [-8.71, 3.717, 8.174], [-4.39, 3.516, 8.255], [-4.436, 0.804, 8.362], [-7.767, 0.378, 10.203], [-2.518, 5.711, 10.374], [-12.932, 6.766, 10.417], [-4.74, 6.465, 10.605], [-8.635, 4.958, 10.511], [-5.378, 4.064, 10.789], [-12.294, 4.179, 10.825], [-2.372, 2.349, 11.811], [-9.29, 2.194, 11.919], [-10.288, 4.552, 12.428], [-6.526, 0.946, 12.4], [-3.431, 4.594, 12.525], [-0.214, 1.028, 12.532], [-7.298, 3.825, 12.557], [-0.567, 3.739, 13.013], [-10.652, 7.092, 13.144], [-4.19, 0.015, 13.113], [-8.123, 6.238, 13.738], [-1.538, 6.216, 13.78], [-4.919, 2.767, 13.743], [-11.365, 2.707, 13.899], [-5.657, 5.34, 14.283], [-2.427, 1.722, 14.37], [-8.882, 1.716, 14.422], [-12.078, 5.378, 14.397], [-9.293, 4.288, 15.0], [-6.147, 0.869, 15.028], [-12.662, 0.867, 15.105], [-2.745, 4.25, 15.082], [-6.966, 3.269, 15.656], [-0.452, 3.243, 15.773], [-10.1, 6.652, 15.866], [-3.616, 6.626, 15.764], [-7.321, 5.792, 16.466], [-0.792, 5.775, 16.496], [-10.69, 2.143, 16.5], [-4.176, 2.134, 16.457], [-8.127, 1.233, 17.084], [-1.639, 1.226, 17.086], [-11.379, 4.743, 17.056], [-4.883, 4.74, 16.995], [-5.524, 0.282, 17.699], [-12.052, 0.282, 17.732], [-8.936, 3.764, 17.714], [-2.454, 3.76, 17.749], [-6.15, 2.88, 18.273], [-12.667, 2.879, 18.318], [-9.325, 6.303, 18.408], [-2.833, 6.315, 18.38], [-6.941, 5.254, 19.124], [-0.448, 5.258, 19.129], [-10.13, 1.607, 19.186], [-3.631, 1.619, 19.196], [-7.335, 0.731, 19.74], [-0.822, 0.726, 19.761], [-10.732, 4.197, 19.811], [-4.26, 4.214, 19.768], [-8.15, 3.281, 20.414], [-1.619, 3.265, 20.414], [-11.429, 6.824, 20.431], [-4.915, 6.824, 20.435], [-5.62, 2.363, 21.007], [-12.105, 2.359, 21.039], [-8.985, 5.823, 21.067], [-2.476, 5.793, 21.047], [-6.151, 4.966, 21.749], [-12.685, 4.961, 21.717], [-9.344, 1.285, 21.733], [-2.833, 1.236, 21.741], [-7.036, 0.244, 22.425], [-0.544, 0.224, 22.431], [-10.136, 3.67, 22.516], [-3.634, 3.632, 22.39]]}}], "notes_on_the_results": {"notes": ["in cell 1 the two interfaces together are rich in the semiconductor's anions, as the search could choose among a face's endings and add atoms; a real contact with fewer to draw on could have another barrier", "at electron barriers under 0.16 eV the Fermi level is inside r²SCAN's own conduction band, whose electrons may hold the barrier up", "the search could add or remove atoms at the chemical potentials given, as if from a reservoir, and the interface energy includes what that gained; had the two crystals been their only source, with pure elements left over, the same cells would give 1.17 J/m², or less if those elements reacted in turn", "the calculated gap is 0.2 to 0.4 eV narrower than the measured one"]}, "run_times": ["structure search with the learned potential PET-MAD (159 atoms): 1,027 s on 16 vCPUs (AMD EPYC).", "r²SCAN relaxation in our DFT code (159 atoms): 406 s on 16 vCPUs (AMD EPYC).", "r²SCAN single point in our DFT code (159 atoms): 357 s on 60 vCPUs (AMD EPYC)."]}